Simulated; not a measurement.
{"formula": "HgCdTe2", "space_group": "P3m1", "property": "surface energy and band edges", "of": {"face": "(1 0 -1 0)", "terminations": ["HgTe, with CdTe at 1.33 Å beneath it as cut", "CdTe, with HgTe at 1.33 Å beneath it as cut"]}, "method": {"name": "r²SCAN+rVV10 on a slab, with HSE06 for the band edges that are marked so", "program": "dft", "known_error": "In our tests on ten faces, ionisation energies were on average 0.4 eV off in HSE06 and 0.8 in r²SCAN, and up to 1.1 and 1.7 too low (MgO), and seven faces' affinities 0.3 and 0.4 eV off on average, and up to 0.9 and 1.2; the surface energy is untested."}, "notes": ["The cut breaks 2.9 Cd–Te (2.82 Å) and 2.9 Hg–Te (2.83 Å) bonds per nm², for the two new faces together.", "The slab's two sides differ, so its energy and stress are their means, and any pair of numbers is in the order of the terminations.", "The slab is bare and stoichiometric. A learned potential (PET-OMat) chose its cut and starting positions, from which r²SCAN+rVV10 relaxed it, with its middle held. A reconstruction may have been missed.", "The remaining notes are on the crystal's structure and ground state.", "With spin–orbit coupling a gap in r²SCAN+rVV10 is usually too narrow, so it needn't be nearer the real one than the gap without."], "caution": "Some of these results are doubtful; see the notes after them.", "structure": {"cell": {"a": 4.606, "c": 7.556}, "sites": [["Hg", "1a", 0, 0, 0], ["Cd", "1b", "1/3", "2/3", 0.4985], ["Te", "1a", 0, 0, 0.3747], ["Te", "1b", "1/3", "2/3", 0.8731]], "relaxed_in": "r²SCAN+rVV10", "starting_structure": "a calculated one from the Open Quantum Materials Database", "slab": {"atoms": 24, "thickness_A": 23.9, "surface_cell": {"a": 4.61, "b": 7.56, "gamma": 90.0}}}, "values": {"mean_surface_energy_J_per_m2": 0.27, "ionisation_energy_eV": [5.31, 5.17], "electron_affinity_eV": [5.1, 4.96], "ionisation_energy_hse06_eV": [5.52, 5.4], "electron_affinity_hse06_eV": [4.91, 4.79], "mean_tensile_surface_stress_averaged_over_directions_N_per_m": 0.3, "outer_atoms_move_out_from_slab_middle_A": [{"Hg": -0.71, "Te": 0.23}, {"Cd": -0.71, "Te": 0.26}]}, "ground_state": {"method": "r²SCAN+rVV10", "program": "dft", "energy_above_hull_meV_per_atom": 9, "magnetic_order": "none"}, "notes_on_the_results": {"notes": ["The values leave out spin–orbit coupling, which takes the crystal's gap from 0.21 to 0.00 eV, and can move both band edges. If it inverts the bands, the real face may have states that cross the gap.", "Another cut of this face gives 0.38 J/m², as the mean of its two sides.", "The remaining notes are on the crystal's structure and ground state.", "In r²SCAN+rVV10, a gap as narrow as this crystal's is often half the real one, or less."]}, "run_times": {"this_property": ["The learned potential PET-OMat, first guess at the structure, which DFT may not use (4 atoms): 10 s on 4 vCPUs (AMD EPYC).", "The learned potential PET-OMat, screening and relaxations of candidate slabs, 4 runs (at most 128 atoms): from 30 s (1 face) to 2.0 min (12 faces) on 16 vCPUs, summing to 3.9 min.", "r²SCAN+rVV10 relaxation in a fixed cell, 10 runs (cell with vacuum): from 29 s (16 atoms, 15 k-points, 6 steps) to 5.4 min (64 atoms, 9 k-points, 11 steps) on 16 vCPUs (AMD EPYC), summing to 19 min.", "r²SCAN+rVV10 single point, 25 runs: from 21 s (28 atoms, 9 k-points, cell with vacuum) to 3.7 min (64 atoms, 30 k-points, cell with vacuum) on 16 vCPUs, summing to 39 min.", "r²SCAN+rVV10 single point, 8 runs: from 18 s (4 atoms, 240 k-points) to 1.9 min (4 atoms, 1,596 k-points) on 4 vCPUs (AMD EPYC), summing to 5.5 min.", "r²SCAN+rVV10 single point with band energies, 5 runs (cell with vacuum): from 70 s (24 atoms, 28 k-points, bands at 22 k-points) to 5.7 min (64 atoms, 12 k-points, bands at 12 k-points) on 16 vCPUs (AMD EPYC), summing to 17 min.", "r²SCAN+rVV10 single point with band energies, 2 runs (4 atoms, bands at 1 k-point): 8 s (144 k-points) and 8 s (196 k-points) on 4 vCPUs (AMD EPYC).", "HSE06 single point (4 atoms, 144 k-points): 12 s on 16 vCPUs (AMD EPYC).", "HSE06 single point with band energies (4 atoms, 144 k-points, bands at 4 k-points): 28 s on 16 vCPUs (AMD EPYC).", "HSE06 single point, 3 runs (cell with vacuum): from 10 min (16 atoms, 12 k-points) to 42 min (32 atoms, 6 k-points) on 16 vCPUs (AMD EPYC), summing to 83 min.", "HSE06 single point (48 atoms, 4 k-points, cell with vacuum): 74 min on 32 vCPUs (AMD EPYC).", "Together these used 83 vCPU-hours.", "These runs were for 7 cuts of its faces together."]}}